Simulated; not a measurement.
{"formula": "Na3Y2RhO6", "space_group": "C2/m", "property": "spin–orbit splittings at the band edges", "method": {"name": "r²SCAN with spin–orbit coupling", "program": "dft", "known_error": "In our tests on 11 semiconductors with no atom heavier than tellurium, r²SCAN's split-off energies were typically 5% under the measured ones (in Carrier and Wei, arXiv:cond-mat/0403409), while its gaps are usually too narrow, and its spin splittings have had only one test against measurement (Sakano et al., arXiv:1205.3005)."}, "notes": ["The bands, and so the gap, were made self-consistent with spin–orbit coupling, with no atom moved.", "The crystal has an inversion, which with time reversal keeps every level twofold, so no band's spins are split.", "Coordinates of k are in the reciprocal axes of the conventional cell.", "The remaining notes are on the crystal's structure and ground state.", "In our tests on compounds of Rh, Ir, Pd, Pt or Au with oxygen or a halogen, the gap in r²SCAN was typically 30 to 50% narrower than HSE06's, which may itself be too wide."], "values": {"r²SCAN_gap_without_the_coupling_eV": 2.19, "r²SCAN_gap_with_the_coupling_eV": 2.17, "valence_top_at": "zone-boundary point k = (0.5, 0.5, 0)", "conduction_bottom_at": "near k = (0.23, 1, 0.3)", "valence_spin_splitting_meV": 0, "valence_spin_splitting_coefficient_α_eV_Å": 0, "conduction_spin_splitting_meV": 0, "conduction_spin_splitting_coefficient_α_eV_Å": 0}, "structure": {"cell": {"a": 5.646, "b": 9.775, "c": 5.8, "beta": 108.47}, "sites": [["Na", "2a", 0, 0, 0], ["Na", "4g", 0, 0.3446, 0], ["Y", "4h", 0, 0.1674, 0.5], ["Rh", "2d", 0, 0.5, 0.5], ["O", "4i", 0.2527, 0, 0.7123], ["O", "8j", 0.2288, 0.3423, 0.7162]], "relaxed_in": "r²SCAN", "starting_structure": "a calculated one from the Alexandria database"}, "ground_state": {"method": "r²SCAN", "program": "dft", "energy_above_hull_meV_per_atom": 49, "magnetic_order": "none"}, "notes_on_the_results": {"notes": ["Without the coupling, neither edge is a threefold level that lies clear of the other bands, so no split-off energy is given."]}, "run_times": {"this_property": ["r²SCAN+SOC single point with band energies (12 atoms, 63 k-points, with a search for the band edges over many further k-points): 26 s on 16 vCPUs (Intel Xeon)."]}}